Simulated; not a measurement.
{"formula": "Ni5Pd", "space_group": "Pmmn", "property": "magnetic moments under pressure", "method": {"name": "r²SCAN, from cells of slightly less and more volume with the shape and atoms relaxed, at 0 K", "program": "dft", "known_error": "In our tests of r²SCAN on three strongly magnetic metals, the net moment's fall with pressure was within 12% of the measured one in two of them, but three times too small in YFe₂, and in 29 crystals whose d ln m/d ln V was 1 or more, another meta-GGA found no magnetic order in half, and typically differed by a factor of two in the rest."}, "notes": ["The remaining notes are on the crystal's structure and ground state.", "r²SCAN can give a metal moments that are too large, or that the real one lacks, and can choose the wrong order."], "values": {"log_moment_slope_with_log_volume": 0.63, "hydrostatic_bulk_modulus_GPa": 208}, "structure": {"origin_choice": 2, "cell": {"a": 3.545, "b": 7.578, "c": 5.07}, "sites": [["Ni", "2a", 0.25, 0.25, 0.1237], ["Ni", "4e", 0.25, 0.5776, 0.118], ["Ni", "4e", 0.25, 0.5839, 0.6352], ["Pd", "2a", 0.25, 0.25, 0.6252]], "relaxed_in": "r²SCAN", "starting_structure": "a calculated one from the Alexandria database"}, "ground_state": {"method": "r²SCAN", "program": "dft", "energy_above_hull_meV_per_atom": 36, "magnetic_order": "ferromagnetic"}, "notes_on_the_results": {"notes": ["With 2% less and more volume (steps of 0.02 in ln V), and the shape and atoms relaxed, in the same magnetic order, the pressure changes by +4.37 and −3.95 GPa, which is a bulk modulus of 208 GPa. Each 1% of volume changes a by 0.34%, b by 0.32% and c by 0.34%.", "The integral of the spin density's size, which is 0.85 μB per atom, changes by −1.27% when squeezed and by +1.23% when stretched, so d ln m/d ln V is 0.63. The net moment changes by −0.041 and +0.038 μB per formula unit."]}, "run_times": {"this_property": ["r²SCAN relaxation in a fixed cell, 8 runs (12 atoms, 660 k-points, spin-polarised): from 50 s (2 steps) to 1.7 min (3 steps) on 16 vCPUs (Intel Xeon), summing to 9.9 min."]}}